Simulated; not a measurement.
{"formula": "Mg2Cu3Si", "space_group": "P6_3/mmc", "property": "surface energy and work function", "of": {"face": "(0 0 0 1)", "terminations": ["3 Cu, with Mg at 1.48 Å beneath it as cut", "Mg, with Si at 0.47 Å beneath it as cut"]}, "method": {"name": "r²SCAN on a slab", "program": "dft", "known_error": "In our r²SCAN tests, work functions were 0.2 eV too low on average and up to 0.7 (37 faces of 16 crystals), and five elements' mean surface energies within 21% of measurement; compounds' are untested."}, "notes": ["The surface stress is rough: in our test on one face of a metal, it went from 0.8 to 1.9 N/m with the mesh and the thickness.", "The cut breaks 42.0 Mg–Cu (2.81 to 2.90 Å), 14.0 Cu–Si (2.44 Å) and 4.7 Mg–Mg (2.96 Å) bonds per nm², for the two new faces together.", "The slab's two sides differ, so its energy and stress are their means, and any pair of numbers is in the order of the terminations.", "The slab is bare and stoichiometric. A learned potential (PET-OMat) chose its cut and starting positions, from which r²SCAN relaxed it, with its middle held. A reconstruction may have been missed, and no other thickness was tried."], "values": {"mean_surface_energy_J_per_m2": 1.51, "work_function_eV": [4.69, 3.84], "mean_tensile_surface_stress_averaged_over_directions_N_per_m": 1.2, "outer_atoms_move_out_from_slab_middle_A": [{"Cu": -0.15}, {"Mg": -0.05}]}, "structure": {"cell": {"a": 4.977, "c": 7.821}, "sites": [["Mg", "4f", "1/3", "2/3", 0.0607], ["Cu", "6h", 0.8316, 0.6632, 0.25], ["Si", "2a", 0, 0, 0]], "relaxed_in": "r²SCAN", "starting_structure": "a calculated one from the Materials Project", "slab": {"atoms": 24, "thickness_A": 15.6, "surface_cell": {"a": 4.98, "b": 4.98, "gamma": 120.0}}}, "ground_state": {"method": "r²SCAN", "program": "dft", "energy_above_hull_meV_per_atom": 0, "magnetic_order": "none"}, "notes_on_the_results": {"notes": ["Another cut of this face gives 1.51 J/m², as the mean of its two sides."]}, "run_times": {"this_property": ["The learned potential PET-OMat, first guess at the structure, which DFT may not use (12 atoms): 13 s on 4 vCPUs (AMD EPYC).", "The learned potential PET-OMat, screening and relaxations of candidate slabs, 4 runs (at most 112 atoms): from 69 s (1 face) to 2.6 min (12 faces) on 16 vCPUs, summing to 6.6 min.", "r²SCAN relaxation in a fixed cell, 2 runs (cell with vacuum, 4 steps): 31 s (24 atoms, 64 k-points) and 39 s (36 atoms, 40 k-points) on 4 vCPUs (AMD EPYC 9R45).", "r²SCAN relaxation in a fixed cell, 4 runs (cell with vacuum): from 63 s (36 atoms, 32 k-points, 4 steps) to 2.2 min (72 atoms, 16 k-points, 4 steps) on 16 vCPUs (AMD EPYC), summing to 6.7 min.", "r²SCAN single point, 6 runs: from 17 s (12 atoms, 1,089 k-points) to 4.0 min (24 atoms, 648 k-points) on 4 vCPUs (AMD EPYC), summing to 9.2 min.", "r²SCAN single point, 5 runs: from 30 s (24 atoms, 693 k-points) to 2.9 min (72 atoms, 36 k-points, cell with vacuum) on 16 vCPUs (AMD EPYC), summing to 8.5 min.", "Together these used 6.5 vCPU-hours.", "These runs were for 6 cuts of its faces together."]}}